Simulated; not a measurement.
{"formula": "MnFe6Ga6", "space_group": "Immm", "property": "Bader charges", "method": {"name": "r²SCAN, with Bader's analysis of the density", "program": "our DFT code", "known_error": "In our tests on over 100 crystals, our DFT code's and VASP's mean charges of an element differed by 0.01 e in the median, and by about 0.3 e at most, in perchlorates, where our DFT code's match a calculation with all the electrons."}, "notes": ["Sites are numbered by element in the order of the structure's list, and are given only where an element's atoms differ by 0.05 e or more.", "A Bader charge is not an oxidation state: in a salt it's usually smaller, and in an alloy it also counts how the atoms share the space.", "Our own script averages the atoms' charges, and gives any maximum of the density on a bond between two like atoms of a non-metal or metalloid to those atoms.", "Electrons between the atoms, as in an electride, count as an atom's unless the density has a maximum there.", "The remaining notes are on the crystal's structure and ground state.", "r²SCAN can give a metal moments that are too large, or that the real one lacks, and can choose the wrong order."], "values": {"mean_charges_e": {"Mn": 0.72, "Fe": -0.04, "Ga": -0.08}, "charges_of_unlike_sites_e": {"Ga1": -0.07, "Ga2": -0.02, "Ga3": -0.14}, "mean_basin_volumes_Å3": {"Mn": 13.0, "Fe": 12.2, "Ga": 15.3}}, "structure": {"cell": {"a": 4.951, "b": 8.422, "c": 8.55}, "sites": [["Mn", "2a", 0, 0, 0], ["Fe", "4h", 0, 0.2536, 0.5], ["Fe", "8k", 0.25, 0.25, 0.25], ["Ga", "4g", 0, 0.3086, 0], ["Ga", "4i", 0, 0, 0.3364], ["Ga", "4j", 0.5, 0, 0.1699]], "relaxed_in": "r²SCAN", "starting_structure": "a calculated one from the Alexandria database"}, "ground_state": {"method": "r²SCAN", "program": "our DFT code", "energy_above_hull_meV_per_atom": 0, "magnetic_order": "ferromagnetic"}, "run_times": {"this_property": ["Our DFT code, r²SCAN single point with Bader charges (13 atoms, 500 k-points, spin-polarised): 38 s on 16 vCPUs (AMD EPYC)."]}}